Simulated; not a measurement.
{"material": "amorphous Hf₀.₇Nb₀.₃O₁.₈₄N₀.₂ on InGaAs₂", "family": "amorphous insulators on silicon, germanium and other cubic channels", "design": {"channel": "InGaAs2", "host": "Hf", "guest": "Nb", "share": 0.3, "nitrogen": 0.1}, "what": "one periodic stack of amorphous Hf₀.₇Nb₀.₃O₁.₈₄N₀.₂ and InGaAs₂(001), with two interfaces", "formula": "Ga24Hf32In24Nb14As40N10O96", "method": "A stack is periodic, with two abrupt interfaces on InGaAs₂(001), and has no native oxide, interlayer, hydrogen or fixed charge. Both of the channel's faces end in Ga and In. The insulator has just enough extra anions to take the electrons of the faces' cut bonds. The channel is an unstrained, ordered cell of eight atoms, and not a random alloy. The insulator was melted and quenched between the faces by the learned potential PET-MAD, with every mass set to 25 u, under restraints that keep the channel whole, its back bonds free of anions, the anions apart and the film unpolarised. Then r²SCAN relaxed it for up to about eight steps at one k-point, with the channel's inner planes held, and lined up the two sides by the potentials at their atoms. The insulator's edges are medians over 6 cells of the glass alone, which PET-MAD quenched and r²SCAN relaxed. They are from PBE0 with 1/ε∞ of exact exchange, in one snapshot of PET-MAD's zero-point and 300 K vibrations. The channel's edges are HSE06's at r²SCAN's lattice, with the valence edge raised as spin–orbit coupling raises r²SCAN's. The code is our DFT code, but for the channel's lattice and spin–orbit shift and the glass's ε∞, which are VASP's.", "check_against_measurements": {"summary": "This method failed its check, against internal photoemission from one group on 12 channels and photoemission from seven groups on silicon. Between channels, a change in the insulator's conduction edge over the channel's valence edge was 0.68 eV off (root mean square), where 0.5 was allowed and predicting no change gives 0.70. A change of insulator was 0.69 eV off for electrons, against 0.64, and 0.87 for holes, against 0.92. Without silica, both were about twice as far off as predicting no change. Against internal photoemission, the conduction edges of insulators other than silica lay 0.5 eV too low on silicon, on average, and 0.5 eV too high on germanium. Barriers for holes were 0.7 eV too high on average, and Al₂O₃'s and HfO₂'s on silicon 0.9 to 2.3 eV too high. Nine of the alloy channels weren't compared, SiGe among them. The channel's gap, which the barrier for electrons subtracts, is unchecked, as are the density, the permittivity and the bonds.", "properties": {}}, "caveats": ["The potential feels no long-range field, and it sets where the ions near the interface end up, and so the interface's dipole. Melting eight pairs again in r²SCAN moved their mean barriers by up to 0.7 eV, and the standard errors leave that out.", "A stack has a gap if r²SCAN gives it over 0.3 eV at its one k-point. The others are averaged in, and the mean is unsound if they are the majority.", "By our own rule, a cell is partly crystallised if its cations' strongest Bragg peak is over half a perfect crystal's. Glassy ones have 0.15 to 0.4 of it, and some lie between.", "The hybrid's gaps of these glasses can miss those of real films by about 2 eV either way. Silica's is 9.9 eV against a measured 8.9 (Afanas'ev and Stesmans, 2000)."], "against_photoemission": "This very pair wasn't compared. In the check's HfO₂ on InGaAs₂, the insulator's conduction edge over the channel's valence edge is within 0.1 eV of one group's measured value, and the barrier for holes is 0.55 eV above what follows from that group's gap of the insulator. Nitrogen moves the valence edge, and this design may miss by another amount.", "this_stack": {"electron_barrier_ev": 2.148, "hole_barrier_ev": 2.076, "r2scan_gap_at_one_k_point_ev": 1.465}, "mean_of_all_stacks": {"electron_barrier_ev": 1.902, "hole_barrier_ev": 2.322, "percent_with_a_gap": 100.0}, "partly_crystallised": false, "strongest_bragg_peak_of_the_cations": 0.262, "mean_atom_of_the_channel_faces": {"bonds_to_insulator_anions": 2.188, "bonds_to_insulator_cations": 0.0, "bonds_along_the_face": 0.0, "share_with_under_four_bonds": 0.0}, "largest_force_left_ev_angstrom": 0.156, "quench_ps": 13.8, "structure_from_learned_potential": {"lattice_angstrom": [[11.782, 0.0, 0.0], [0.0, 11.782, 0.0], [0.0, 0.0, 33.506]], "sites_fractional": [["Ga", 0.0238, 0.0124, 0.43], ["In", 0.2284, 0.2331, 0.4359], ["Ga", 0.9997, 0.51, 0.445], ["In", 0.2191, 0.7038, 0.4406], ["Ga", 0.5013, 0.0114, 0.4427], ["In", 0.7988, 0.3013, 0.4424], ["Ga", 0.5332, 0.5098, 0.4421], ["In", 0.7333, 0.7239, 0.4374], ["As", 0.1049, 0.3776, 0.3971], ["As", 0.3902, 0.1309, 0.3965], ["As", 0.1252, 0.8636, 0.3943], ["As", 0.391, 0.6188, 0.4005], ["As", 0.6247, 0.3724, 0.396], ["As", 0.8844, 0.1346, 0.3971], ["As", 0.6077, 0.8716, 0.3994], ["As", 0.8938, 0.6321, 0.3955], ["Ga", 0.9991, 0.2532, 0.3509], ["In", 0.2573, 0.0021, 0.3522], ["Ga", 0.0008, 0.7521, 0.35], ["In", 0.2496, 0.4959, 0.3536], ["Ga", 0.5043, 0.2534, 0.3518], ["In", 0.7461, 0.9985, 0.3541], ["Ga", 0.4976, 0.7503, 0.3527], ["In", 0.754, 0.5038, 0.3522], ["As", 0.1151, 0.125, 0.3077], ["As", 0.385, 0.375, 0.3077], ["As", 0.1151, 0.625, 0.3077], ["As", 0.385, 0.875, 0.3077], ["As", 0.6151, 0.125, 0.3077], ["As", 0.885, 0.375, 0.3077], ["As", 0.6151, 0.625, 0.3077], ["As", 0.885, 0.875, 0.3077], ["Ga", 0.0, 0.0, 0.2637], ["In", 0.25, 0.25, 0.2637], ["Ga", 0.0, 0.5, 0.2637], ["In", 0.25, 0.75, 0.2637], ["Ga", 0.5, 0.0, 0.2637], ["In", 0.75, 0.25, 0.2637], ["Ga", 0.5, 0.5, 0.2637], ["In", 0.75, 0.75, 0.2637], ["As", 0.1151, 0.375, 0.2198], ["As", 0.385, 0.125, 0.2198], ["As", 0.1151, 0.875, 0.2198], ["As", 0.385, 0.625, 0.2198], ["As", 0.6151, 0.375, 0.2198], ["As", 0.885, 0.125, 0.2198], ["As", 0.6151, 0.875, 0.2198], ["As", 0.885, 0.625, 0.2198], ["Ga", 0.0, 0.25, 0.1758], ["In", 0.25, 0.0, 0.1758], ["Ga", 0.0, 0.75, 0.1758], ["In", 0.25, 0.5, 0.1758], ["Ga", 0.5, 0.25, 0.1758], ["In", 0.75, 0.0, 0.1758], ["Ga", 0.5, 0.75, 0.1758], ["In", 0.75, 0.5, 0.1758], ["As", 0.1151, 0.125, 0.1319], ["As", 0.385, 0.375, 0.1319], ["As", 0.1151, 0.625, 0.1319], ["As", 0.385, 0.875, 0.1319], ["As", 0.6151, 0.125, 0.1319], ["As", 0.885, 0.375, 0.1319], ["As", 0.6151, 0.625, 0.1319], ["As", 0.885, 0.875, 0.1319], ["Ga", 0.0013, 0.9989, 0.0867], ["In", 0.2468, 0.2494, 0.0869], ["Ga", 0.9995, 0.5026, 0.0894], ["In", 0.2464, 0.7562, 0.0855], ["Ga", 0.4942, 0.003, 0.0891], ["In", 0.7486, 0.2519, 0.0892], ["Ga", 0.4965, 0.5103, 0.088], ["In", 0.7429, 0.7577, 0.0863], ["As", 0.1046, 0.3758, 0.0437], ["As", 0.3775, 0.1173, 0.0442], ["As", 0.1239, 0.8918, 0.0395], ["As", 0.3901, 0.6396, 0.0389], ["As", 0.618, 0.3887, 0.0478], ["As", 0.8764, 0.1235, 0.0441], ["As", 0.5974, 0.8818, 0.0418], ["As", 0.9, 0.6418, 0.0455], ["Ga", 0.9662, 0.2671, 0.0016], ["In", 0.2581, 0.01, 0.9858], ["Ga", 0.0295, 0.7482, 0.9977], ["In", 0.2468, 0.5057, 0.0059], ["Ga", 0.5007, 0.2531, 0.0109], ["In", 0.7168, 0.0272, 0.0019], ["Ga", 0.4584, 0.8016, 0.9909], ["In", 0.7704, 0.5044, 0.0092], ["O", 0.0047, 0.1987, 0.9564], ["Hf", 0.1386, 0.6019, 0.7916], ["O", 0.1725, 0.504, 0.844], ["N", 0.8384, 0.875, 0.5639], ["O", 0.9322, 0.7908, 0.8689], ["O", 0.8447, 0.2824, 0.6179], ["Nb", 0.4519, 0.0761, 0.867], ["Hf", 0.2865, 0.3666, 0.8439], ["O", 0.2882, 0.6709, 0.7694], ["O", 0.9515, 0.3476, 0.8997], ["O", 0.2205, 0.7417, 0.5758], ["O", 0.8121, 0.6897, 0.7773], ["O", 0.7259, 0.7618, 0.8908], ["O", 0.1013, 0.3056, 0.5923], ["O", 0.8336, 0.518, 0.8773], ["Hf", 0.6589, 0.7153, 0.7605], ["Hf", 0.7315, 0.4112, 0.6064], ["O", 0.5031, 0.4701, 0.4948], ["Nb", 0.4857, 0.8499, 0.6887], ["O", 0.4806, 0.345, 0.6754], ["O", 0.068, 0.6555, 0.7344], ["O", 0.2157, 0.2571, 0.7968], ["O", 0.3194, 0.8369, 0.827], ["O", 0.818, 0.5622, 0.6138], ["Nb", 0.3801, 0.8507, 0.5183], ["Hf", 0.1853, 0.6181, 0.9208], ["O", 0.11, 0.8943, 0.7323], ["Nb", 0.0584, 0.5075, 0.7037], ["Nb", 0.3199, 0.3287, 0.7026], ["O", 0.828, 0.4163, 0.5529], ["O", 0.4067, 0.3501, 0.9832], ["O", 0.25, 0.0247, 0.777], ["O", 0.9823, 0.5932, 0.816], ["O", 0.0927, 0.5592, 0.5941], ["Hf", 0.9333, 0.8274, 0.5162], ["O", 0.6052, 0.8239, 0.5929], ["O", 0.9119, 0.9206, 0.7907], ["Hf", 0.3331, 0.8302, 0.8892], ["O", 0.965, 0.39, 0.7171], ["O", 0.0242, 0.5889, 0.9029], ["O", 0.9924, 0.6216, 0.6659], ["Nb", 0.1551, 0.6414, 0.5404], ["Nb", 0.4148, 0.5675, 0.7652], ["O", 0.3212, 0.3206, 0.5763], ["O", 0.2507, 0.1689, 0.9531], ["O", 0.1611, 0.0186, 0.6198], ["O", 0.9957, 0.3487, 0.8136], ["O", 0.6883, 0.3126, 0.492], ["Nb", 0.4794, 0.9931, 0.6077], ["O", 0.6262, 0.2628, 0.6207], ["O", 0.6066, 0.4212, 0.5652], ["O", 0.777, 0.7951, 0.4925], ["Hf", 0.8674, 0.6723, 0.9092], ["O", 0.8767, 0.4417, 0.4676], ["O", 0.6534, 0.8066, 0.71], ["Nb", 0.8246, 0.4072, 0.9217], ["Nb", 0.6731, 0.7913, 0.5429], ["N", 0.4149, 0.8584, 0.741], ["O", 0.1199, 0.9868, 0.9466], ["Hf", 0.377, 0.3806, 0.5214], ["O", 0.2589, 0.7453, 0.5012], ["O", 0.6638, 0.5793, 0.4643], ["Hf", 0.2392, 0.8679, 0.6177], ["O", 0.1317, 0.0984, 0.4585], ["O", 0.1079, 0.5969, 0.4728], ["Hf", 0.4857, 0.8605, 0.8033], ["Hf", 0.2387, 0.8535, 0.7698], ["O", 0.029, 0.0398, 0.8797], ["N", 0.3548, 0.484, 0.7176], ["O", 0.9501, 0.7818, 0.9493], ["O", 0.9721, 0.9578, 0.4786], ["O", 0.5551, 0.5792, 0.7315], ["O", 0.9732, 0.1068, 0.5759], ["O", 0.1943, 0.2788, 0.887], ["O", 0.3925, 0.214, 0.8368], ["O", 0.8566, 0.3676, 0.9782], ["Hf", 0.0667, 0.0831, 0.5161], ["O", 0.5257, 0.7905, 0.514], ["Hf", 0.0575, 0.2963, 0.7618], ["O", 0.3533, 0.8769, 0.9591], ["O", 0.3396, 0.6711, 0.9044], ["N", 0.3861, 0.9064, 0.6495], ["O", 0.8326, 0.0139, 0.6318], ["O", 0.7903, 0.5598, 0.9489], ["Hf", 0.6664, 0.6752, 0.6222], ["O", 0.5921, 0.9663, 0.6594], ["O", 0.9884, 0.2303, 0.5107], ["O", 0.384, 0.4836, 0.6248], ["Hf", 0.2236, 0.1667, 0.5981], ["N", 0.6907, 0.6449, 0.5557], ["O", 0.6302, 0.511, 0.6439], ["O", 0.3829, 0.4068, 0.8873], ["O", 0.285, 0.2885, 0.6469], ["O", 0.6116, 0.0615, 0.575], ["O", 0.7894, 0.7662, 0.6417], ["O", 0.5131, 0.6989, 0.6605], ["O", 0.1828, 0.2739, 0.7188], ["Hf", 0.9321, 0.7669, 0.8097], ["O", 0.3248, 0.0144, 0.8881], ["N", 0.4047, 0.1304, 0.6119], ["O", 0.4577, 0.0373, 0.8096], ["Hf", 0.7585, 0.914, 0.6786], ["Nb", 0.6389, 0.8767, 0.9115], ["Hf", 0.2171, 0.439, 0.6071], ["Hf", 0.9399, 0.2818, 0.5639], ["O", 0.7395, 0.9485, 0.9458], ["O", 0.1064, 0.7726, 0.8009], ["Hf", 0.0333, 0.8944, 0.9071], ["O", 0.1634, 0.4652, 0.6661], ["O", 0.385, 0.4566, 0.8014], ["O", 0.2848, 0.3364, 0.4789], ["N", 0.6093, 0.1634, 0.9797], ["O", 0.4548, 0.2061, 0.9101], ["Nb", 0.334, 0.1523, 0.7852], ["O", 0.2516, 0.5062, 0.546], ["Hf", 0.4815, 0.5265, 0.6743], ["O", 0.5006, 0.8821, 0.8692], ["O", 0.7929, 0.0291, 0.7187], ["O", 0.2255, 0.464, 0.9453], ["O", 0.6062, 0.0713, 0.4763], ["Hf", 0.4553, 0.303, 0.618], ["Nb", 0.6069, 0.1872, 0.9251], ["O", 0.777, 0.1869, 0.5517], ["Hf", 0.6901, 0.4722, 0.5164], ["O", 0.0542, 0.9241, 0.548], ["O", 0.0195, 0.8214, 0.6232], ["O", 0.1484, 0.6598, 0.9769], ["O", 0.4774, 0.2446, 0.53], ["O", 0.9201, 0.8716, 0.696], ["N", 0.9982, 0.6835, 0.5419], ["Hf", 0.6217, 0.173, 0.5214], ["O", 0.6457, 0.8562, 0.7917], ["O", 0.2064, 0.773, 0.6644], ["Hf", 0.9444, 0.9946, 0.7413], ["O", 0.0006, 0.1455, 0.7533], ["Hf", 0.9975, 0.4635, 0.8549], ["O", 0.1358, 0.4668, 0.7555], ["Hf", 0.0584, 0.776, 0.6903], ["Hf", 0.9542, 0.6577, 0.6065], ["Nb", 0.9516, 0.9495, 0.5944], ["O", 0.5582, 0.7932, 0.9478], ["Hf", 0.1084, 0.1478, 0.917], ["O", 0.7013, 0.3145, 0.9094], ["Hf", 0.3204, 0.3202, 0.9334], ["O", 0.3955, 0.2194, 0.7396], ["N", 0.607, 0.0555, 0.8922], ["O", 0.1642, 0.7951, 0.8967], ["Hf", 0.7401, 0.1423, 0.6066], ["N", 0.3741, 0.9203, 0.5684], ["O", 0.208, 0.122, 0.5426], ["O", 0.5101, 0.6838, 0.7953], ["O", 0.388, 0.9522, 0.4767]]}, "structure_after_r2scan": {"lattice_angstrom": [[11.782, 0.0, 0.0], [0.0, 11.782, 0.0], [0.0, 0.0, 33.506]], "sites_fractional": [["Ga", 0.0294, 0.005, 0.4274], ["In", 0.2334, 0.2268, 0.4348], ["Ga", 0.9986, 0.5113, 0.4438], ["In", 0.2264, 0.6975, 0.4383], ["Ga", 0.4969, 0.0083, 0.4418], ["In", 0.8576, 0.2705, 0.4617], ["Ga", 0.5454, 0.4926, 0.4405], ["In", 0.7297, 0.7209, 0.4358], ["As", 0.1072, 0.3748, 0.3979], ["As", 0.3933, 0.1296, 0.3942], ["As", 0.1299, 0.8566, 0.3927], ["As", 0.3989, 0.6123, 0.3999], ["As", 0.6362, 0.3505, 0.3984], ["As", 0.8894, 0.1332, 0.3987], ["As", 0.6057, 0.87, 0.3986], ["As", 0.8923, 0.6296, 0.3946], ["Ga", 0.9996, 0.2533, 0.3513], ["In", 0.2575, 0.0017, 0.3518], ["Ga", 0.0001, 0.7501, 0.3495], ["In", 0.2515, 0.4964, 0.3538], ["Ga", 0.5087, 0.2591, 0.3516], ["In", 0.746, 0.9994, 0.3551], ["Ga", 0.4966, 0.7482, 0.3521], ["In", 0.7474, 0.4943, 0.3539], ["As", 0.1151, 0.125, 0.3077], ["As", 0.385, 0.375, 0.3077], ["As", 0.1151, 0.625, 0.3077], ["As", 0.385, 0.875, 0.3077], ["As", 0.6151, 0.125, 0.3077], ["As", 0.885, 0.375, 0.3077], ["As", 0.6151, 0.625, 0.3077], ["As", 0.885, 0.875, 0.3077], ["Ga", 0.0, 0.0, 0.2637], ["In", 0.25, 0.25, 0.2637], ["Ga", 0.0, 0.5, 0.2637], ["In", 0.25, 0.75, 0.2637], ["Ga", 0.5, 0.0, 0.2637], ["In", 0.75, 0.25, 0.2637], ["Ga", 0.5, 0.5, 0.2637], ["In", 0.75, 0.75, 0.2637], ["As", 0.1151, 0.375, 0.2198], ["As", 0.385, 0.125, 0.2198], ["As", 0.1151, 0.875, 0.2198], ["As", 0.385, 0.625, 0.2198], ["As", 0.6151, 0.375, 0.2198], ["As", 0.885, 0.125, 0.2198], ["As", 0.6151, 0.875, 0.2198], ["As", 0.885, 0.625, 0.2198], ["Ga", 0.0, 0.25, 0.1758], ["In", 0.25, 0.0, 0.1758], ["Ga", 0.0, 0.75, 0.1758], ["In", 0.25, 0.5, 0.1758], ["Ga", 0.5, 0.25, 0.1758], ["In", 0.75, 0.0, 0.1758], ["Ga", 0.5, 0.75, 0.1758], ["In", 0.75, 0.5, 0.1758], ["As", 0.1151, 0.125, 0.1319], ["As", 0.385, 0.375, 0.1319], ["As", 0.1151, 0.625, 0.1319], ["As", 0.385, 0.875, 0.1319], ["As", 0.6151, 0.125, 0.1319], ["As", 0.885, 0.375, 0.1319], ["As", 0.6151, 0.625, 0.1319], ["As", 0.885, 0.875, 0.1319], ["Ga", 0.0021, 0.9969, 0.0867], ["In", 0.2484, 0.2468, 0.0869], ["Ga", 0.0022, 0.5003, 0.0885], ["In", 0.2473, 0.7537, 0.0847], ["Ga", 0.4953, 0.0012, 0.0886], ["In", 0.749, 0.2508, 0.0887], ["Ga", 0.4993, 0.5076, 0.0875], ["In", 0.7462, 0.7539, 0.0861], ["As", 0.107, 0.3708, 0.043], ["As", 0.3758, 0.1122, 0.0436], ["As", 0.1218, 0.888, 0.0388], ["As", 0.3915, 0.6337, 0.0387], ["As", 0.618, 0.3845, 0.0457], ["As", 0.8753, 0.1183, 0.0442], ["As", 0.5973, 0.8748, 0.0422], ["As", 0.9002, 0.6368, 0.0443], ["Ga", 0.9697, 0.2578, 0.0016], ["In", 0.2578, 0.0004, 0.9843], ["Ga", 0.0314, 0.7397, 0.9968], ["In", 0.265, 0.4825, 0.0049], ["Ga", 0.4993, 0.2466, 0.01], ["In", 0.7148, 0.0212, 0.0018], ["Ga", 0.4598, 0.7929, 0.9906], ["In", 0.7751, 0.4951, 0.0071], ["O", 0.0085, 0.1845, 0.9574], ["Hf", 0.141, 0.5794, 0.7871], ["O", 0.1763, 0.4786, 0.8377], ["N", 0.8434, 0.866, 0.561], ["O", 0.9386, 0.7738, 0.866], ["O", 0.8497, 0.2609, 0.617], ["Nb", 0.4563, 0.0577, 0.8647], ["Hf", 0.2946, 0.3478, 0.8402], ["O", 0.2926, 0.6465, 0.7665], ["O", 0.9594, 0.3286, 0.8983], ["O", 0.2218, 0.7221, 0.5729], ["O", 0.8155, 0.6709, 0.7748], ["O", 0.7332, 0.7493, 0.8921], ["O", 0.1026, 0.2884, 0.5911], ["O", 0.8421, 0.5004, 0.8752], ["Hf", 0.6624, 0.6948, 0.7576], ["Hf", 0.7377, 0.3965, 0.6054], ["O", 0.5173, 0.4558, 0.4936], ["Nb", 0.4917, 0.8288, 0.6859], ["O", 0.4856, 0.3238, 0.6696], ["O", 0.0688, 0.6336, 0.7307], ["O", 0.2217, 0.2365, 0.7937], ["O", 0.3237, 0.8131, 0.8247], ["O", 0.8206, 0.5504, 0.6092], ["Nb", 0.3873, 0.8367, 0.5141], ["Hf", 0.1868, 0.6105, 0.9226], ["O", 0.1163, 0.8716, 0.7287], ["Nb", 0.0618, 0.4862, 0.6995], ["Nb", 0.332, 0.3037, 0.699], ["O", 0.8411, 0.3975, 0.5526], ["O", 0.4004, 0.3427, 0.9827], ["O", 0.2539, 0.0016, 0.7751], ["O", 0.9869, 0.5736, 0.8137], ["O", 0.0944, 0.5367, 0.5885], ["Hf", 0.9381, 0.8163, 0.513], ["O", 0.6049, 0.8074, 0.5894], ["O", 0.9209, 0.901, 0.7878], ["Hf", 0.3374, 0.812, 0.886], ["O", 0.972, 0.3653, 0.7124], ["O", 0.034, 0.5716, 0.9001], ["O", 0.9956, 0.6011, 0.6618], ["Nb", 0.1579, 0.6252, 0.5359], ["Nb", 0.4215, 0.5457, 0.7621], ["O", 0.3149, 0.3002, 0.5722], ["O", 0.2516, 0.1568, 0.9507], ["O", 0.1621, 0.996, 0.6171], ["O", 0.9989, 0.3294, 0.8095], ["O", 0.7036, 0.2994, 0.4931], ["Nb", 0.4818, 0.9717, 0.6052], ["O", 0.6303, 0.2512, 0.616], ["O", 0.6257, 0.4325, 0.5638], ["O", 0.7811, 0.7977, 0.4886], ["Hf", 0.8758, 0.6555, 0.9065], ["O", 0.8846, 0.442, 0.4716], ["O", 0.6571, 0.7899, 0.7079], ["Nb", 0.8327, 0.3918, 0.92], ["Nb", 0.681, 0.7866, 0.5396], ["N", 0.4206, 0.8333, 0.7382], ["O", 0.1198, 0.9749, 0.9448], ["Hf", 0.3862, 0.3766, 0.5215], ["O", 0.2678, 0.7295, 0.4991], ["O", 0.6717, 0.5719, 0.462], ["Hf", 0.2434, 0.847, 0.6145], ["O", 0.1337, 0.094, 0.4568], ["O", 0.1153, 0.5899, 0.4709], ["Hf", 0.4919, 0.8386, 0.802], ["Hf", 0.2437, 0.8314, 0.7666], ["O", 0.0273, 0.0287, 0.8787], ["N", 0.3635, 0.459, 0.7148], ["O", 0.955, 0.7666, 0.9471], ["O", 0.9781, 0.9483, 0.476], ["O", 0.5596, 0.561, 0.7281], ["O", 0.9867, 0.0921, 0.5729], ["O", 0.1967, 0.2657, 0.8847], ["O", 0.396, 0.1933, 0.8344], ["O", 0.8628, 0.358, 0.9775], ["Hf", 0.0693, 0.0678, 0.5139], ["O", 0.5346, 0.7833, 0.5085], ["Hf", 0.0652, 0.2755, 0.7577], ["O", 0.3538, 0.8664, 0.9599], ["O", 0.3421, 0.6567, 0.9048], ["N", 0.391, 0.8861, 0.6466], ["O", 0.8414, 0.9981, 0.6298], ["O", 0.7992, 0.5456, 0.9467], ["Hf", 0.671, 0.6586, 0.617], ["O", 0.5984, 0.9499, 0.6561], ["O", 0.9769, 0.2154, 0.5069], ["O", 0.3903, 0.4642, 0.6198], ["Hf", 0.2229, 0.1473, 0.5961], ["N", 0.7095, 0.6411, 0.5494], ["O", 0.6408, 0.496, 0.6434], ["O", 0.385, 0.392, 0.8848], ["O", 0.2873, 0.2696, 0.6429], ["O", 0.6143, 0.0461, 0.5739], ["O", 0.7861, 0.7516, 0.6389], ["O", 0.5153, 0.6792, 0.657], ["O", 0.1935, 0.2523, 0.7155], ["Hf", 0.9379, 0.747, 0.8069], ["O", 0.3304, 0.996, 0.8865], ["N", 0.4028, 0.1082, 0.6091], ["O", 0.4609, 0.0157, 0.8078], ["Hf", 0.7622, 0.8966, 0.6764], ["Nb", 0.6433, 0.8633, 0.9117], ["Hf", 0.2218, 0.4214, 0.604], ["Hf", 0.9444, 0.2643, 0.5654], ["O", 0.74, 0.9375, 0.9468], ["O", 0.1111, 0.7504, 0.7971], ["Hf", 0.0351, 0.8819, 0.9051], ["O", 0.1694, 0.4493, 0.6623], ["O", 0.3962, 0.4338, 0.7986], ["O", 0.3116, 0.3127, 0.4786], ["N", 0.6074, 0.1559, 0.9788], ["O", 0.4562, 0.1933, 0.9084], ["Nb", 0.3387, 0.1297, 0.7823], ["O", 0.2607, 0.4919, 0.5425], ["Hf", 0.4877, 0.504, 0.6701], ["O", 0.5061, 0.8639, 0.8672], ["O", 0.7986, 0.0093, 0.7172], ["O", 0.2272, 0.453, 0.9444], ["O", 0.5919, 0.0691, 0.4787], ["Hf", 0.4556, 0.2773, 0.6109], ["Nb", 0.6067, 0.1753, 0.9236], ["O", 0.7832, 0.1638, 0.5519], ["Hf", 0.7078, 0.4679, 0.5137], ["O", 0.0598, 0.909, 0.5446], ["O", 0.0213, 0.8013, 0.6197], ["O", 0.1511, 0.6519, 0.9781], ["O", 0.4996, 0.2554, 0.5437], ["O", 0.9242, 0.8513, 0.6928], ["N", 0.0018, 0.6707, 0.5387], ["Hf", 0.6272, 0.1673, 0.523], ["O", 0.6498, 0.8364, 0.7888], ["O", 0.2092, 0.7517, 0.6608], ["Hf", 0.9519, 0.9734, 0.7381], ["O", 0.0109, 0.1244, 0.7484], ["Hf", 0.0045, 0.4415, 0.8515], ["O", 0.1405, 0.4456, 0.7506], ["Hf", 0.0612, 0.7545, 0.6868], ["Hf", 0.9614, 0.6381, 0.6021], ["Nb", 0.9584, 0.9345, 0.5921], ["O", 0.559, 0.7823, 0.9475], ["Hf", 0.1066, 0.1372, 0.9155], ["O", 0.7081, 0.299, 0.909], ["Hf", 0.3192, 0.3086, 0.9304], ["O", 0.4038, 0.1929, 0.7369], ["N", 0.6085, 0.0401, 0.8922], ["O", 0.1686, 0.7848, 0.8956], ["Hf", 0.7401, 0.124, 0.6067], ["N", 0.3791, 0.8993, 0.5655], ["O", 0.2106, 0.1057, 0.54], ["O", 0.5156, 0.6621, 0.7932], ["O", 0.3832, 0.9409, 0.4731]]}, "definitions": "The barrier for holes is the channel's valence edge less the insulator's, and that for electrons is the insulator's conduction edge less the channel's. By our own rule, the glass's valence edge passes over one filled level for every 20 anions, which in oxides usually puts it 0.2 to 0.7 eV under the highest, and with nitrogen can put it further. Its conduction edge passes over up to as many empty levels that are spread over fewer than ten atoms.", "run_times": ["r²SCAN and HSE06 on the channel's crystal in our DFT code (8 atoms): 279 s on 16 vCPUs (AMD EPYC).", "melt, quench and vibrations of the glass with PET-MAD, 6 runs (101 atoms): 1,010 to 2,439 s each on 4 vCPUs (AMD EPYC, Intel Xeon).", "r²SCAN relaxation of the glass in our DFT code, 6 runs (101 atoms): 142 to 716 s each on 16 vCPUs (AMD EPYC, Intel Xeon).", "levels of the glass in our DFT code, once with HSE06 and twice with dielectric-dependent PBE0, 6 runs (101 atoms): 367 to 940 s each on 16 vCPUs (AMD EPYC, Intel Xeon).", "melt and quench of the insulator on the channel with PET-MAD, 10 runs (240 atoms): 1,214 to 1,780 s each on 16 vCPUs (AMD EPYC).", "r²SCAN relaxation of the stack in our DFT code, 10 runs (240 atoms): 435 to 1,199 s each on 16 vCPUs (Intel Xeon)."]}